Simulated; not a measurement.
{"formula": "Rb2Se3", "space_group": "Cmc2_1", "property": "orbital make-up of the electronic states", "method": {"name": "r²SCAN+rVV10, with Löwdin's projections of the states", "program": "our DFT code", "known_error": "In our tests on 61 crystals, our DFT code and VASP agreed within 0.05 eV on a centre and 1 point on a share nine times in ten, but another choice of orbitals often changes a share by 10 to 60% of itself, and typically moves a centre by 0.1 eV, or by 0.3 for an early metal's d and 0.7 for a metal's p."}, "notes": ["Our DFT code projects the states on free atoms' orbitals, made orthogonal by Löwdin's method, and our own script averages over energy, so counts and shares are approximate.", "A shell's centre is the mean energy of the middle 80% of its filled states, over all its element's atoms, and its marks are the means around their 10% and 90% points. Its count includes its share of the bonds, so a formally empty shell has one too.", "Energies are from the valence-band top, and states are counted down to −17 eV. A shell may have gaps between its marks, so its centre is a mean and needn't be a level. Weight in a distant band can pull a mark far out, and the centre too.", "The shares of the highest filled and the lowest empty state are means over any states that are degenerate with them. Those within 0.3 eV can differ, since a flatter band nearby can outweigh that state.", "The rest of the states lies in shells that aren't named, such as most elements' outer s, or in no orbital, as between the atoms. Most metals' empty p shells aren't projected on, so their neighbours' counts and shares take in part of that weight.", "These states are calculated without spin–orbit coupling, which would split Rb 4p and Se 4p."], "caution": "The crystal's structure or ground state is in some doubt; see the notes after the results.", "structure": {"cell": {"a": 7.766, "b": 10.853, "c": 7.838}, "sites": [["Rb", "4a", 0, 0.0802, 0], ["Rb", "4a", 0, 0.402, 0.2209], ["Se", "4a", 0, 0.2893, 0.6699], ["Se", "8b", 0.2411, 0.3377, 0.8473]], "relaxed_in": "r²SCAN+rVV10", "starting_structure": "a measured one from the Crystallography Open Database"}, "values": {"filled_shells": {"Rb 4p": {"electrons_per_atom": 6.0, "centre_eV": -10.82, "lower_mark_eV": -11.2, "upper_mark_eV": -10.5}, "Se 4p": {"electrons_per_atom": 4.6, "centre_eV": -2.21, "lower_mark_eV": -5.5, "upper_mark_eV": -0.3}}, "shares_within_0.3_eV_of_the_valence_band_top_percent": {"Se 4p": 95, "the rest": 5}, "shares_within_0.3_eV_of_the_conduction_band_bottom_percent": {"Se 4p": 79, "the rest": 21}, "shares_of_the_highest_filled_state_percent": {"Se 4p": 97, "the rest": 3}, "shares_of_the_lowest_empty_state_percent": {"Se 4p": 76, "the rest": 24}}, "ground_state": {"method": "r²SCAN+rVV10", "program": "our DFT code", "energy_above_hull_meV_per_atom": 0, "magnetic_order": "none"}, "notes_on_the_results": {"notes": ["The highest energy at which Rb 4p holds most of the states is −10.30 eV, with no empty range between that and the next filled states.", "The remaining notes are on the crystal's structure and ground state.", "At its size, the gap in r²SCAN+rVV10 is typically 20 to 40% too narrow, by our tests, and can be under half the real one."]}, "run_times": {"this_property": ["Our DFT code, r²SCAN+rVV10 single point with density of states (10 atoms, 100 k-points, 567-point k-mesh for the density of states): 39 s on 16 vCPUs (AMD EPYC)."]}}